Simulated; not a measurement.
{"formula": "V2Mo4Ge3C3", "space_group": "C2/c", "property": "Bader charges", "method": {"name": "r²SCAN, with Bader's analysis of the density", "program": "our DFT code", "known_error": "In our tests on over 100 crystals, our DFT code's and VASP's mean charges of an element differed by 0.01 e in the median, and by about 0.3 e at most, in perchlorates, where our DFT code's match a calculation with all the electrons."}, "notes": ["A Bader charge is not an oxidation state: in a salt it's usually smaller, and in an alloy it also counts how the atoms share the space.", "Our own script averages the atoms' charges, and gives any maximum of the density on a bond between two like atoms of a non-metal or metalloid to those atoms.", "Electrons between the atoms, as in an electride, count as an atom's unless the density has a maximum there."], "structure": {"cell": {"a": 9.314, "b": 5.383, "c": 12.588, "beta": 104.25}, "sites": [["V", "8f", 0.0567, 0.0856, 0.9135], ["Mo", "8f", 0.1141, 0.4224, 0.0917], ["Mo", "8f", 0.2166, 0.4141, 0.4084], ["Ge", "4e", 0, 0.5992, 0.25], ["Ge", "8f", 0.1589, 0.0762, 0.2493], ["C", "4c", 0.25, 0.25, 0], ["C", "8f", 0.0793, 0.238, 0.5]], "relaxed_in": "r²SCAN", "starting_structure": "a calculated one from the Open Quantum Materials Database"}, "values": {"mean_charges_e": {"V": 1.29, "Mo": 0.98, "Ge": -0.59, "C": -1.57}, "mean_basin_volumes_Å3": {"V": 8.9, "Mo": 13.1, "Ge": 17.6, "C": 9.9}}, "ground_state": {"method": "r²SCAN", "program": "our DFT code", "energy_above_hull_meV_per_atom": 78, "magnetic_order": "none"}, "run_times": {"this_property": ["Our DFT code, r²SCAN single point with Bader charges (24 atoms, 288 k-points): 29 s on 16 vCPUs (Intel Xeon)."]}}